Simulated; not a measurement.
{"formula": "Pb2CdO2I2", "space_group": "C2/m", "property": "effective masses", "method": {"name": "r²SCAN+rVV10 without spin–orbit coupling or phonons, as the bare bands' conductivity masses, averaged over each edge's carriers at 300 K", "program": "The DFT code and BoltzTraP2 26.3.1", "known_error": "Without spin–orbit coupling, masses in compounds of Tl, Pb, Bi, Po or At can be far off, and in our tests on two lead chalcogenides were about four times the measured ones or more."}, "notes": ["The layers lie in the ab plane.", "A carrier's mass is the harmonic mean over directions.", "The distance to the next band is the least at one k-point, among the states within 0.1 eV of the edge.", "Spin–orbit coupling on its heavy atoms can change the masses markedly.", "Coordinates of k are in the reciprocal axes of the conventional cell.", "The remaining notes are on the crystal's structure and ground state.", "The gap in r²SCAN+rVV10 is typically 20 to 30% too narrow, by our tests.", "With spin–orbit coupling a gap in r²SCAN+rVV10 is usually too narrow, so it needn't be nearer the real one than the gap without."], "structure": {"cell": {"a": 12.535, "b": 4.02, "c": 8.35, "beta": 122.32}, "sites": [["Pb", "4i", 0.1941, 0, 0.7881], ["Cd", "2a", 0, 0, 0], ["O", "4i", 0.1915, 0, 0.0605], ["I", "4i", 0.4289, 0, 0.6808]], "relaxed_in": "r²SCAN+rVV10", "starting_structure": "a calculated one, made by putting other elements into a structure from the Materials Project or the Crystallography Open Database and relaxing it with the learned potential PET-OMat"}, "values": {"electron_mass_mₑ": 0.47, "electron_masses_by_direction_mₑ": {"along b": 0.36, "at 10° from a": 0.37, "at 10° from the normal to the ab plane": 1.1}, "electron_mass_within_layers_mₑ": 0.37, "electron_density_of_states_mass_mₑ": 1.0, "effective_density_of_conduction_states_at_300_K_per_cm3": 2.6e+19, "conduction_bottom_at": "near k = (1.02, 0, −0.41)", "distance_to_the_next_conduction_band_eV": 0.52, "hole_mass_mₑ": 1.3, "hole_masses_by_direction_mₑ": {"normal to the bc plane": 0.7, "along b": 2.1, "along c": 2.1}, "hole_mass_within_layers_mₑ": 1.2, "hole_density_of_states_mass_mₑ": 1.4, "effective_density_of_valence_states_at_300_K_per_cm3": 4.2e+19, "valence_top_at": "zone-boundary point k = (1, 0, 0)", "distance_to_the_next_valence_band_eV": 0.19}, "ground_state": {"method": "r²SCAN+rVV10", "program": "dft", "energy_above_hull_meV_per_atom": 0, "magnetic_order": "none"}, "run_times": {"this_property": ["r²SCAN+rVV10 single point with band energies, 2 runs (7 atoms, 60 k-points): 15 s (bands at 1 k-point) and 35 s (bands at 85 k-points) on 4 vCPUs (Intel Xeon).", "r²SCAN+rVV10 single point with band energies, 4 runs (7 atoms, 60 k-points): from 8 s (bands at 291 k-points) to 19 s (bands at 320 k-points) on 16 vCPUs, summing to 50 s.", "BoltzTraP2, band interpolation and Boltzmann transport (7 atoms, 4 bands, 603 irreducible k-points): 6 s on 4 vCPUs (Intel Xeon).", "Together these used 17 vCPU-minutes."]}}